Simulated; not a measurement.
{"formula": "Ac2MgTiS6", "space_group": "C2/m", "property": "effective masses", "method": {"name": "r²SCAN without spin–orbit coupling or phonons, as the bare bands' conductivity masses, averaged over each edge's carriers at 300 K", "program": "The DFT code and BoltzTraP2 26.3.1", "known_error": "In our tests against HSE06 with spin–orbit coupling, r²SCAN's mean masses were 8% off for the electrons of 12 semiconductors and 13% off for the holes of nine, which were mostly too light."}, "notes": ["A carrier's mass is the harmonic mean over directions.", "The distance to the next band is the least at one k-point, among the states within 0.1 eV of the edge.", "Spin–orbit coupling on its heavy atoms can change the masses markedly.", "Coordinates of k are in the reciprocal axes of the conventional cell.", "The remaining notes are on the crystal's structure and ground state.", "The gap in r²SCAN is typically 20 to 30% too narrow, by our tests."], "values": {"electron_mass_mₑ": 1.2, "electron_masses_by_direction_mₑ": {"along b": 0.72, "at 8° from c": 1.1, "at 8° from the normal to the bc plane": 6.0}, "electron_density_of_states_mass_mₑ": 1.8, "effective_density_of_conduction_states_at_300_K_per_cm3": 5.9e+19, "conduction_bottom_at": "zone-boundary point k = (1, 0, 0)", "distance_to_the_next_conduction_band_eV": 0.12, "hole_mass_mₑ": 0.55, "hole_masses_by_direction_mₑ": {"along b": 0.25, "at 9° from the normal to the bc plane": 0.96, "at 9° from c": 2.5}, "hole_density_of_states_mass_mₑ": 0.77, "effective_density_of_valence_states_at_300_K_per_cm3": 1.7e+19, "valence_top_at": "Γ", "distance_to_the_next_valence_band_eV": 0.19}, "structure": {"cell": {"a": 11.789, "b": 6.735, "c": 6.976, "beta": 125.28}, "sites": [["Mg", "2a", 0, 0, 0], ["Ac", "4i", 0.2495, 0, 0.7351], ["Ti", "2d", 0, 0.5, 0.5], ["S", "4i", 0.257, 0, 0.167], ["S", "8j", 0.0502, 0.2521, 0.308]], "relaxed_in": "r²SCAN", "starting_structure": "a calculated one from the Alexandria database"}, "ground_state": {"method": "r²SCAN", "program": "dft", "energy_above_hull_meV_per_atom": 22, "magnetic_order": "none"}, "run_times": {"this_property": ["r²SCAN single point with band energies, 2 runs (10 atoms, 48 k-points): 11 s (bands at 73 k-points) and 50 s (bands at 68 k-points) on 4 vCPUs.", "r²SCAN single point with band energies, 4 runs (10 atoms, 48 k-points): from 22 s (bands at 258 k-points) to 24 s (bands at 320 k-points) on 16 vCPUs (Intel Xeon), summing to 91 s.", "BoltzTraP2, band interpolation and Boltzmann transport (10 atoms, 6 bands, 655 irreducible k-points): 26 s on 4 vCPUs (AMD EPYC).", "Together these used 30 vCPU-minutes."]}}